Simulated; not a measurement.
{"formula": "LiEu2H4", "space_group": "I4/mmm", "property": "optical response and colour of a metal", "method": {"name": "r²SCAN", "program": "dft", "known_error": "In our tests on 21 metals, its reflectance near 633 nm missed the measured one by 4 percentage points in the median, but by 19 to 28 in copper, TiN and AuAl₂, and in an earlier test by 38 in VN."}, "notes": ["The spectrum is that of independent particles, without local fields or spin–orbit coupling. The free electrons' damping isn't calculated, but taken as 0.1 eV. The transitions between bands are smeared by 0.1 eV, and their lifetimes, which would smooth peaks and dips, are left out.", "A reflectance is a flat surface's at normal incidence, and the colour is that of its mirror reflection in daylight. They and ε are means over polarisations. The film is free-standing and has that mean ε, and the sunlight is AM1.5G. The sphere is far smaller than the wavelength, and a value for a range is a mean over photon energy.", "These are the figures of the magnetic order that is given, and can change much with that order. The plasma energy and colour can be far off if the moments are false. r²SCAN misplaces the f levels of Eu, so the transitions from or to them are unreliable.", "The lowest plasmon is taken as the first energy at which ε₁ rises through zero with an ε₂ under 2, or under 5 if that zero is sharp. The strongest peak of energy loss can lie far higher. Over 8 eV ε₁ often grazes zero, so the plasmon can be many eV wide, and another zero could have counted. Its energy hasn't been tested against measurement.", "The remaining notes are on the crystal's structure and ground state.", "r²SCAN puts Eu's filled 4f levels too high, which narrows the gap of a compound of divalent Eu or closes it, and its volume can be 5% too small.", "r²SCAN can choose the wrong magnetic order in a metal."], "values": {"unscreened_plasma_energy_of_free_electrons_eV": 1.79, "polarisation_of_plasmon_and_onset": "none, as they are those of the mean ε", "lowest_plasmon_eV": 9.83, "interband_onset_eV": null, "reflectance_percent": {"450 nm": 23, "550 nm": 27, "633 nm": 30, "650 nm": 29}, "permittivity_at_633_nm": {"ε1": 3.9, "ε2": 7.4}, "interband_ε2": {"0.5 eV": 7.5, "0.75 eV": 5.9, "1 eV": 3.5, "1.25 eV": 5.6, "1.5 eV": 7.3, "2 eV": 7.3, "3 eV": 3.5, "5 eV": 3.7}, "colour_CIELAB": {"L*": 60, "a*": 0, "b*": 7, "C*": 7}, "sunlight_absorbed_by_an_opaque_piece_percent": 72, "daylight_through_a_10_nm_film_percent": 56, "width_of_hyperbolic_range_eV": 0.0, "absorption_of_a_small_sphere_in_water_um2_per_um3": {"400 to 700 nm": 22, "700 to 1350 nm": 7.8}, "mean_interband_ε2_from_800_to_2500_nm": 5.9}, "structure": {"cell": {"a": 3.735, "c": 12.598}, "sites": [["Li", "2a", 0, 0, 0], ["Eu", "4e", 0, 0, 0.3553], ["H", "4c", 0, 0.5, 0], ["H", "4e", 0, 0, 0.1623]], "relaxed_in": "r²SCAN", "starting_structure": "a calculated one from the Alexandria database"}, "ground_state": {"method": "r²SCAN", "program": "dft", "energy_above_hull_meV_per_atom": 24, "magnetic_order": "ferromagnetic"}, "notes_on_the_results": {"notes": ["The mean ε₁ first rises through zero at 0.82 eV, but with an ε₂ of 5.4 that is too damped to count as a plasmon. The lowest zero that is sharp, or has little loss, is the plasmon at 9.83 eV.", "Up to 8 eV, the mean ε₂ of the transitions between bands has local peaks of 7.4 at 2.0 eV and 7.1 at 6.5 eV. It is already over 1 at 0.3 eV, the lowest energy that is looked at, so no onset is given. A clear window, in which it stays under 1 just above the plasmon, is looked for only where the plasmon lies under 5 eV.", "At 633 nm, by axis, ε is 3.7 + 9.2i across c and 4.2 + 3.9i along c. Depending on the polarisation, it reflects 35% across c and 20% along c, a contrast of 15 points.", "Between 0.5 and 5 eV, a small sphere of it in water absorbs with its most prominent peak at 3.04 eV, where its cross-section for each volume is 32 μm² per μm³ and ε is 0.64 + 3.8i for the polarisation that absorbs most. The sphere's plasmon needs ε₁ near −3.5 and a small ε₂.", "From 6.67 eV to 7.16 eV, ε₁ is negative for one polarisation and positive for another, and that is the widest of several such stretches. But to count as hyperbolic it has to be larger in size than ε₂ in both, and no such range is 0.05 eV wide. Within that stretch it comes nearest at 6.79 eV, where ε is 0.65 + 5.7i across c and −0.64 + 5.6i along c."]}, "run_times": {"this_property": ["r²SCAN single point with independent-particle optics (7 atoms, 1,125 k-points, 82 bands, k·p interpolation between the k-points, spin-polarised): 1.7 min on 4 vCPUs (Intel Xeon)."]}}